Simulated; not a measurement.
{"formula": "SrLa5F17", "space_group": "P1", "property": "piezoelectric response", "method": {"name": "r²SCAN, from the Berry phases and stresses of strained cells, the Born charges and the vibrations at Γ, at 0 K", "program": "dft", "known_error": "In our tests of r²SCAN on three crystals like wurtzite, d₃₃ was 2 to 20% from the measured one, and a soft crystal's coefficients, or those whose electrons' and atoms' parts largely cancel, can be much further off."}, "notes": ["The coefficients are the independent ones of one domain, in Voigt's notation, with x along a and y in the plane of a and b. e is for a held strain, and d for a free crystal. Both change sign in the inverted crystal.", "The remaining notes are on the crystal's structure and ground state.", "The gap of a halide in r²SCAN is typically 25 to 35% too narrow, by our tests."], "caution": "Some of these results are doubtful; see the notes after them.", "structure": {"cell": {"a": 7.118, "b": 7.215, "c": 7.342, "alpha": 89.28, "beta": 89.6, "gamma": 60.61}, "sites": [["Sr", "1a", 0.0011, 0.009, -0.0025], ["La", "1a", 0.3438, 0.3278, 0.0323], ["La", "1a", 0.3442, 0.0101, 0.5267], ["La", "1a", 0.6478, 0.3584, 0.5311], ["La", "1a", 0.6794, 0.6729, 0.0323], ["La", "1a", 0.9943, 0.6639, 0.5312], ["F", "1a", 0.0257, 1.0074, 0.6452], ["F", "1a", 0.0276, 0.6378, 0.2016], ["F", "1a", 0.2601, 1.0301, 0.2131], ["F", "1a", 0.299, 0.3774, 0.6947], ["F", "1a", 0.3167, 0.6861, 0.4738], ["F", "1a", 0.3693, 0.3096, 0.3607], ["F", "1a", 0.3497, 0.6587, 0.9999], ["F", "1a", 0.383, 0.0038, 0.8597], ["F", "1a", 0.6571, 0.646, 0.6958], ["F", "1a", 0.6643, 0.0032, 0.1074], ["F", "1a", 0.7062, 0.3468, 0.2072], ["F", "1a", 0.6618, 0.2883, 0.8516], ["F", "1a", 0.6568, 0.7094, 0.3614], ["F", "1a", 0.6809, 0.009, 0.5483], ["F", "1a", 0.9437, 0.7316, 0.8485], ["F", "1a", 0.9955, 0.3384, 0.4886], ["F", "1a", 1.0035, 0.3519, -0.0401]], "relaxed_in": "r²SCAN", "starting_structure": "a calculated one from the Materials Project"}, "values": {"largest_longitudinal_e_C_per_m2": 0.53, "largest_longitudinal_d_pC_per_N": null, "largest_shear_d_pC_per_N": null, "size_of_hydrostatic_d_pC_per_N": 3.3, "largest_longitudinal_g_mV_m_per_N": null, "largest_thickness_coupling_k2_percent": null, "largest_shear_thickness_coupling_k2_percent": null, "largest_clamped_film_e31f_C_per_m2": null, "largest_harvesting_figure_GPa": null, "e_C_per_m2": {"e11": -0.15, "e12": 0.29, "e13": 0.09, "e14": -0.18, "e15": -0.26, "e16": 0.05, "e21": -0.03, "e22": 0.02, "e23": 0.09, "e24": -0.33, "e25": -0.02, "e26": 0.01, "e31": -0.42, "e32": -0.32, "e33": -0.04, "e34": -0.08, "e35": 0.05, "e36": 0.02}, "d_pC_per_N": null}, "ground_state": {"method": "r²SCAN", "program": "dft", "energy_above_hull_meV_per_atom": 28, "magnetic_order": "none"}, "notes_on_the_results": {"notes": ["Elastic constants, with the atoms free and no field: C₁₁ = 163, C₁₂ = 84.2, C₁₃ = 57.5, C₂₂ = 145, C₂₃ = 37.4, C₃₃ = 191, C₄₄ = 17.7, C₅₅ = 25.9 and C₆₆ = 36.6 GPa, among others.", "The longitudinal e is largest in size along (x, y, z) = (−0.50, −0.67, 0.56), at −0.53 C/m². Of that, −0.01 comes from the electrons with the atoms held, and −0.52 from the atoms' shifts.", "The coupling k² of a plate's longitudinal thickness vibration is too unsure to count as a result, since a strain or a vibration is so soft that a small error in its stiffness would change it by more than a quarter. A shear thickness vibration's k² is too unsure to count as a result, since a small error in the forces would change it by more than a quarter.", "A clamped film's transverse coefficient e₃₁,f is too unsure to count as a result, since a small error in the forces would change it by more than a quarter.", "The strain coefficients d are too unsure to count one by one, since together they would change by more than a quarter with C₁₁, C₂₂, … C₆₆ each 1 GPa stiffer and the vibrations stiffer by their likely error. Most of that change comes from the vibrations, the lowest of which is at 33 cm⁻¹. So stiffened, the largest longitudinal d would be 7.3 pC/N, a plate's largest voltage coefficient g would be 56.4 mV m/N and the largest shear coefficient would be 15.6 pC/N. The hydrostatic coefficient, which is the polarisation that an equal pressure on all sides gives, is less sensitive, and is 3.3 pC/N in size.", "Those oversensitive figures came out as follows: the longitudinal k² 1.8%, the shear k² 6.8%, e₃₁,f 0.77 C/m², e₃₁,f²/ε 4.6 GPa, the largest longitudinal d 11.8 pC/N, a plate's largest g 87.0 mV m/N and the largest shear coefficient 25.9 pC/N.", "The remaining notes are on the crystal's structure and ground state.", "The crystal's relaxation moved far from the starting structure."]}, "run_times": {"this_property": ["r²SCAN DFPT Γ-point phonons, permittivity and Born charges with their ground state (23 atoms, 48 k-points, further k-points of its own for the field's response): 89 s on 16 vCPUs (AMD EPYC).", "r²SCAN single point with Berry-phase polarisation, 13 runs (23 atoms, 4×4×4 k-mesh): 11 to 30 s each on 16 vCPUs, summing to 3.3 min.", "Together these used 77 vCPU-minutes."]}}